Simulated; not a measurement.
{"formula": "Hf2Pt2AlSb", "space_group": "I-42d", "property": "band gap under pressure", "method": {"name": "r²SCAN, from cells of slightly less and more volume with the shape and atoms relaxed, at 0 K", "program": "dft", "known_error": "In our tests of r²SCAN on nine mostly stiff crystals without moments, the gap's dE/d ln V was on average 1.0 eV from the measured one and its dE/dP 7 meV per GPa, though a soft crystal's error per GPa can be many times that."}, "notes": ["The slopes leave out spin–orbit coupling, which can change them.", "The remaining notes are on the crystal's structure and ground state.", "In an intermetallic compound, boride, carbide or silicide of a transition metal, the gap in r²SCAN can be too wide as well as too narrow.", "With spin–orbit coupling a gap in r²SCAN is usually too narrow, so it needn't be nearer the real one than the gap without."], "structure": {"cell": {"a": 6.266, "c": 12.53}, "sites": [["Hf", "8c", 0, 0, 0.2455], ["Pt", "8d", 0.2393, 0.25, 0.125], ["Al", "4a", 0, 0, 0], ["Sb", "4b", 0, 0, 0.5]], "relaxed_in": "r²SCAN", "starting_structure": "a calculated one from the Open Quantum Materials Database"}, "values": {"gap_slope_with_pressure_meV_per_GPa": 13.5, "gap_slope_with_log_volume_eV": -2.04, "least_direct_gap_slope_with_log_volume_eV": -2.04, "hydrostatic_bulk_modulus_GPa": 151}, "ground_state": {"method": "r²SCAN", "program": "dft", "energy_above_hull_meV_per_atom": 0, "band_gap_eV": 1.15, "band_gap_with_spin_orbit_eV": 1.03, "magnetic_order": "none"}, "notes_on_the_results": {"notes": ["With 2% less and more volume (steps of 0.02 in ln V), and the shape and atoms relaxed, the pressure changes by +3.17 and −2.89 GPa, which is a bulk modulus of 151 GPa. Each 1% of volume changes a by 0.33% and c by 0.35%.", "The r²SCAN gap changes by +41 meV when squeezed and by −41 meV when stretched, so dE/d ln V is −2.04 eV and dE/dP is 13.5 meV per GPa.", "The gap stays direct, so the least direct gap has nearly the same slope."]}, "run_times": {"this_property": ["r²SCAN relaxation in a fixed cell, 5 runs (12 atoms, 147 k-points): from 10 s (1 step) to 16 s (4 steps) on 16 vCPUs (AMD EPYC), summing to 69 s.", "r²SCAN single point with band energies, 3 runs (12 atoms, 36 k-points, bands at 31 k-points): 17 to 19 s each on 4 vCPUs (AMD EPYC), summing to 54 s.", "Together these used 22 vCPU-minutes."]}}